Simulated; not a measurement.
{"film": "amorphous Ga₂O₃", "defect": "an oxygen vacancy", "series": "Oxygen vacancies in amorphous Ga₂O₃, from site to site", "method": "Plane-wave PAW DFT in our DFT code, at the one k-point (¼, ¼, ¼) and at the film's own fixed lattice. r²SCAN found the structures, with the middle of a smooth cutoff at 330 eV in the searches and then at 540 eV. HSE06, DD-PBE0 and HISS are single points at those structures, at 510 eV. DD-PBE0 has 1/ε∞ = 0.307 of exact exchange, by the film's calculated ε∞, and HISS is a double range-separated hybrid. An even number of electrons was relaxed without spin, and then tested for a lower magnetic state in r²SCAN, but in the hybrids only at saddles with a narrow gap. \"HSE06, relaxed\" is no single point, but has each structure converged again in HSE06. At each charge DFT relaxed starting structures about the site, and for a full shell that stayed there a learned potential proposed more. The lowest form at the site was taken, which needn't be the lowest in the cell. Where hops were searched, it then settled, step by step, into any lower minimum that it reaches with its electrons kept, either over less than 0.2 eV or, if that minimum is no hop away, by a way no higher than its lowest hop. Values are for the settled form unless they say otherwise. A vacancy lies at that O site of the perfect film which is left over when all O are matched to those by the least movement, so it can move while trapped electrons stay on some of the same metals. An ionised one often settles at another site, and its main level then includes that move. Annealing, which wasn't done, would let an ionised one find lower sites and the glass close up further about it, and so raise its levels. A formation energy has the Fermi level at the conduction edge, counts O from ½O₂ and H from ½H₂ at rest, and has Kumagai and Oba's correction for a charge's images. A level (q/q′) is the Fermi level at which those charges tie. Levels are counted from the same method's conduction edge in the perfect cell, with its atoms at rest, so a negative one is in the gap and a positive one in the band. That edge is at Γ, from a 2×2×2 mesh. Electrons that spread over more than a quarter of the atoms are the band's, and give no value. Atoms' shares and charges, lengths and harmonic wavenumbers are r²SCAN's. A free energy adds the ideal gas and three modes for each atom that comes or goes, and no other change in the film's vibrations or edges. To see whether the glass itself had relaxed, each full shell's form was undone, with any missing O put back in the best of up to 25 holes. A form one hop away wasn't, and may include such a gain. It's the end of one of the lowest few hops, and others may end lower. In, Ga and Zn count as bonded to O within 2.65, 2.35 and 2.5 Å, and to H within 2.45, 2.2 and 2.25. A bond to O is broken or made if it passes that by 0.15 Å on both sides. Coordinates are in Å from the O, the vacant site, the H or the middle of two H.", "film's_making": "The film is modelled by 8 cubic, periodic and stoichiometric cells of 180 atoms, with no surface and no hydrogen of their own. A learned potential cooled each from a melt, at 10 K/ps from 1,900 to 700 K, at no pressure. r²SCAN relaxed the cells to zero pressure, though a cube keeps a shear stress of about 1 GPa, and aged them: it put a vacancy (neutral, and +2) or a proton at each O, or a hydride beside each metal atom, relaxed, undid that and relaxed again, and kept any form that was over 0.04 eV lower with no O–O or metal–metal bond. A wider search can still find lower ones. A sputtered or ALD film isn't made so, and its structure may differ.", "known_errors": "At 34 sites r²SCAN's search was repeated with twice the effort and another seed. Of their 60 forms, 49 kept their energy within 0.05 eV. Seven came out lower, by up to 0.4 eV (about 30% of r²SCAN's gap), and four higher, by up to 0.75. Forms in five compositions were relaxed again in cells eight times as large, in r²SCAN at the lower cutoff and with no new search. Some bare vacancies then gave their electrons to the band, and fell by 0.4 to 1.5 eV (30% of r²SCAN's gap or more), so the small cell can hold forms that a film wouldn't. They were all three neutral ones whose filled level lay within 0.3 eV of the conduction edge, three of 13 from there to 0.7, and seven of nine at +1 within 0.6, but none of 13 deeper forms. With electrons kept at the defect, 39 levels moved by 0.05 eV (root mean square; 4% of that gap), and 81 formation energies by 0.06, but 20 others, in which more than five atoms move over 0.5 Å, by 0.18 (15%). At the same structures, 16 r²SCAN levels differed in VASP by 0.04 eV, and 40 formation energies by 0.07 (root mean squares; 3 and 5% of the gap). From each method's conduction edge, 29 levels lay on average 0.57 eV higher in r²SCAN than in the RPA with G₀W₀'s edge, and 0.40 higher in HSE06 (19 and 14% of G₀W₀'s gap). DD-PBE0's and HISS's differed from the RPA's by 2 and 5% of it (root mean squares), though their gaps are 17% wider. Where the ionised vacancy barely stays at its site, how far it settles depends on the search. ", "lab_check": "We found no measured thermodynamic level or formation energy of this defect in an amorphous film, so those and their trends with composition are unchecked. In crystalline ZnO, each method makes the vacancy deep, with no stable +1 charge, as is observed. Its filled level's depth there was 32% (1.0 eV) less than its absorption peak's energy in HSE06, which misses our bar of 0.8 eV, and 9 to 11% less in DD-PBE0 and HISS. With no bar set, 53 neutral vacancies' filled levels in amorphous InGaZnO₄ were compared with the mean optical depths of states in two sorts of transistor, which were put down to vacancies only by comparison with DFT. On average HSE06's were 17 and 31% too shallow, DD-PBE0's 36 and 13% too deep, and HISS's within 15%. HSE06's gap of amorphous InGaZnO₄ is 21% under measured ones, and DD-PBE0's and HISS's are 8 to 9% over.", "cell": {"atoms": "Ga72 O108", "side_Å": 12.88, "film's_density_g/cm³": 5.26}, "site": "cell 2, site 103 (Ga3), an O that was chosen at random, apart from its cell's others", "that_O_in_the_perfect_film": {"its_metals_(and_how_many_O_each_has)": "Ga at 1.83 Å (4 O), Ga at 1.91 Å (5 O), Ga at 1.93 Å (6 O)", "Bader_charge_e": -1.31, "electron's_potential_energy_over_the_mean_at_O_eV": -0.01, "atoms_within_3.5_Å_xyz": "O 0.00 0.00 0.00; Ga -1.82 0.00 -0.20; Ga 1.28 1.27 0.62; Ga 1.18 -1.52 -0.07; O 2.37 -0.34 0.99; O 1.95 -0.41 -1.86; O 0.05 2.80 0.56; O -2.40 -1.09 1.20; O 0.41 -2.58 1.35; O -2.52 1.72 -0.30; O -2.46 -0.65 -1.77; O -1.07 0.93 2.79; O 0.70 -2.68 -1.63; O -0.91 1.48 -2.76; O 2.59 1.98 -0.51; Ga -1.44 -2.73 1.43; O 1.91 1.72 2.36"}, "cell's_gap_eV": {"r²SCAN": 2.5, "HSE06": 3.67, "DD-PBE0": 4.98, "HISS": 4.73, "HSE06, relaxed": 3.7}, "calculated_static_permittivity_in_the_correction": 11.1, "charges": [{"charge": "+2", "starting_structures": "30, of which 10 went to another place or bonding", "has_settled_at_another_O_site": {"its_metals_(and_how_many_O_each_has)": "Ga at 1.85 Å (5 O), Ga at 1.98 Å (6 O), Ga at 1.98 Å (6 O), Ga at 2.12 Å (5 O)", "Bader_charge_e": -1.33, "electron's_potential_energy_over_the_mean_at_O_eV": 0.18}, "from_the_chosen_site_Å": 3.8, "film's_change": {"furthest_move": "O by 2.49 Å", "move_over_0.5_Å": "6 O and 1 Ga", "bonds_broken": "7 Ga–O", "bonds_made": "6 Ga–O"}, "atoms_within_3.5_Å_xyz": "O -0.32 1.60 0.75; Ga 1.39 1.06 0.93; Ga -1.87 0.93 0.05; O 0.49 -1.39 1.79; O -2.03 -0.45 -1.18; O 0.39 -1.85 -1.51; Ga 0.23 -2.47 0.23; O 2.53 -0.13 0.05; Ga -0.71 -0.61 -2.53; O 0.88 0.53 -2.65; O -1.27 2.11 -1.55; O -2.52 -0.24 1.58; Ga 2.45 0.05 -1.84; O -1.57 -2.59 0.69; Ga 0.35 2.90 -1.07; O 1.99 2.45 -0.24; Ga -1.38 -1.61 2.39; O 1.51 1.55 2.73", "formation_energy_eV": {"r²SCAN": 3.48, "HSE06": 3.81, "DD-PBE0": 4.96, "HISS": 4.84, "HSE06, relaxed": 3.85}, "of_which_the_images'_correction_in_r²SCAN_eV": 0.37, "formation_energy_at_the_chosen_site,_before_it_settles_eV": {"r²SCAN": 5.05, "HSE06": 5.41, "DD-PBE0": 6.58, "HISS": 6.55, "HSE06, relaxed": 5.45}}, {"charge": "+1", "starting_structures": "4, of which 3 gave electrons to the conduction band", "trapped_electrons": {"of_the_highest_filled_level": "Ga with 3 O has 38% (and gains 0.55 e), Ga with 5 O has 9% (and gains 0.13 e)", "closest_of_those_metals": "Ga–Ga at 3.29 Å, against 3.37 in the perfect film"}, "film's_change": {"furthest_move": "O by 0.66 Å", "move_over_0.5_Å": "2 O", "bonds_broken": "2 Ga–O", "bonds_made": "1 Ga–O"}, "trapped_electrons'_Kohn–Sham_level_eV": {"r²SCAN": -1.56, "HSE06": -2.2, "DD-PBE0": -3.35, "HISS": -2.87, "HSE06, relaxed": -2.15}, "formation_energy_eV": {"r²SCAN": 5.4, "HSE06": 5.56, "DD-PBE0": 6.21, "HISS": 6.35, "HSE06, relaxed": 5.58}, "of_which_the_images'_correction_in_r²SCAN_eV": 0.12}, {"charge": "0", "starting_structures": "23, of which 1 gave electrons to the conduction band", "trapped_electrons": {"of_the_highest_filled_level": "Ga with 3 O has 30% (and gains 0.82 e), Ga with 5 O has 15% (and gains 0.39 e)", "closest_of_those_metals": "Ga–Ga at 2.67 Å, against 3.37 in the perfect film"}, "film's_change": {"furthest_move": "O by 0.67 Å", "move_over_0.5_Å": "2 O", "bonds_broken": "2 Ga–O", "bonds_made": "1 Ga–O"}, "atoms_within_3.5_Å_xyz": "Ga -1.51 -0.16 -0.28; Ga 0.88 -1.34 -0.14; O 1.80 -0.22 1.19; Ga 1.49 1.50 0.75; O 1.72 -0.19 -1.87; O 0.11 2.75 0.56; O -2.37 1.63 -0.23; O -2.41 -1.13 1.18; O 0.33 -2.65 1.25; O -1.01 0.90 2.79; O -2.58 -0.56 -1.78; O -0.85 1.47 -2.74; O 0.64 -2.71 -1.73; O 2.70 -2.08 -0.44; Ga -1.50 -2.78 1.36; O 2.78 1.98 -0.45; Ga -1.08 2.63 2.03", "trapped_electrons'_Kohn–Sham_level_eV": {"r²SCAN": -1.57, "HSE06": -2.27, "DD-PBE0": -3.39, "HISS": -2.89, "HSE06, relaxed": -2.29}, "formation_energy_eV": {"r²SCAN": 4.42, "HSE06": 4.29, "DD-PBE0": 4.43, "HISS": 4.76, "HSE06, relaxed": 4.28}, "a_lower_form_one_hop_away": {"hop": "the vacancy moves", "barrier_in_r²SCAN_eV": 1.68, "formation_energy_eV": {"r²SCAN": 3.89, "HSE06": 3.73, "DD-PBE0": 3.87, "HISS": 4.2, "HSE06, relaxed": 3.73}}}], "level_(+2/0)_from_the_conduction_edge_eV": {"r²SCAN": 0.47, "HSE06": 0.24, "DD-PBE0": -0.27, "HISS": -0.04, "HSE06, relaxed": 0.22}, "that_level_with_the_lower_forms_one_hop_away_eV": {"r²SCAN": 0.2, "HSE06": -0.04, "DD-PBE0": -0.55, "HISS": -0.32, "HSE06, relaxed": -0.06}, "stable_charge_at_the_conduction_edge,_before_any_hop": {"r²SCAN": "+2", "HSE06": "+2", "DD-PBE0": "0", "HISS": "0", "HSE06, relaxed": "+2"}, "those_methods_agree_on_it": false, "levels_with_every_charge_at_the_chosen_site_eV": {"(+2/0)": {"r²SCAN": -0.32, "HSE06": -0.56, "DD-PBE0": -1.08, "HISS": -0.89, "HSE06, relaxed": -0.58}, "(+2/+1)": {"r²SCAN": 0.35, "HSE06": 0.15, "DD-PBE0": -0.37, "HISS": -0.2, "HSE06, relaxed": 0.13}, "(+1/0)": {"r²SCAN": -0.98, "HSE06": -1.27, "DD-PBE0": -1.78, "HISS": -1.59, "HSE06, relaxed": -1.3}}, "correlation_energy_U_there,_the_second_electron's_level_less_the_first's_eV": {"r²SCAN": -1.33, "HSE06": -1.42, "DD-PBE0": -1.4, "HISS": -1.39, "HSE06, relaxed": -1.42}, "notes": ["In HSE06 and relaxed HSE06, the other charge is the stable one after that hop."], "note_on_the_runs": "A run of rough relaxations has up to four, with the time of all and the steps of the longest.", "run_times": ["rough r²SCAN relaxations of a search, in our DFT code, 33 runs (179 to 180 atoms): 33 to 675 s each on 8 vCPUs (AMD EPYC, Intel Xeon).", "relaxations with a learned potential, and not DFT, 2 runs (179 atoms): 3 to 4 s each on one shared H100.", "r²SCAN relaxation and single point, in our DFT code, 7 runs (179 to 180 atoms): 232 to 449 s each on 8 vCPUs (AMD EPYC, Intel Xeon).", "single points in HSE06, DD-PBE0, HISS, with the search for lower states, in our DFT code (179 atoms): 44 s on one H100.", "HSE06 relaxation and single point, in our DFT code (179 atoms): 24 s on one H100.", "rough r²SCAN relaxations of a search, in our DFT code, 9 runs (179 to 180 atoms): 95 to 2,923 s each on 4 vCPUs (AMD EPYC, Intel Xeon).", "single points in HSE06, DD-PBE0, HISS, with the search for lower states, in our DFT code, 4 runs (179 to 180 atoms): 35 to 84 s each on one H200.", "HSE06 relaxation and single point, in our DFT code, 4 runs (179 to 180 atoms): 20 to 39 s each on one H200.", "the molecule O₂ in each method, in our DFT code (2 atoms): 46 s on one H200.", "r²SCAN force constants by finite differences, in our DFT code (180 atoms): 267 s on 8 vCPUs (AMD EPYC).", "single points in r²SCAN, HSE06, DD-PBE0, HISS, with the search for lower states, in our DFT code (180 atoms): 117 s on one H200.", "single points in HSE06, with the search for lower states, in our DFT code (180 atoms): 35 s on one H200."]}